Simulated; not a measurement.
{"formula": "TiV2Se4", "space_group": "Fdd2", "property": "band gap", "method": {"name": "HSE06, without phonons or spin–orbit coupling", "program": "dft", "known_error": "In our tests on 44 magnetic insulators of 3d metals, HSE06 missed the measured gap, mostly an edge of absorption, by 0.7 eV on average, and was usually too wide."}, "notes": ["HSE06's band edges were sought on its k-mesh, at points where the ground state's bands lie at or near their edges, and where its own levels pointed to a narrower gap. So a place that symmetry doesn't fix is usually taken from those bands, and is only rough.", "HSE06 can open a false gap in a magnetic chalcogenide, pnictide or intermetallic compound of V, Cr, Fe, Co or Ni that is really a metal, or make a real gap far too wide: in one of our tests three times the measured one.", "Coordinates of k are in the reciprocal axes of the conventional cell.", "The remaining notes are on the crystal's structure and ground state.", "r²SCAN can choose the wrong magnetic order, or give one to a crystal that really has none."], "values": {"band_gap_eV": 1.19, "gap_type": "indirect", "valence_top_at": "near k = (0.58, 0.45, 0.38)", "conduction_bottom_at": "Γ", "least_direct_gap_eV": 1.41, "least_direct_gap_at": "zone-boundary point k = (0.5, 0.5, 0.5)"}, "structure": {"cell": {"a": 11.91, "b": 12.646, "c": 7.482}, "sites": [["Ti", "8a", 0, 0, 0], ["V", "16b", 0.0033, 0.2429, 0.7854], ["Se", "16b", 0.1218, 0.3297, 0.0312], ["Se", "16b", 0.1235, 0.0843, 0.2813]], "relaxed_in": "r²SCAN", "starting_structure": "a calculated one from the Alexandria database"}, "ground_state": {"method": "r²SCAN", "program": "dft", "energy_above_hull_meV_per_atom": 21, "band_gap_eV": 0.44, "magnetic_order": "antiferromagnetic"}, "notes_on_the_results": {"notes": ["The remaining notes are on the crystal's structure and ground state.", "The crystal's relaxation began in space group Cc with 14 atoms in the primitive cell, and ended within 0.03 Å of the higher symmetry of space group Fdd2."]}, "run_times": {"this_property": ["HSE06 single point with band energies (14 atoms, 3×3×3 k-mesh, bands at 8 k-points, spin-polarised): 96 s on 16 vCPUs (Intel Xeon)."]}}